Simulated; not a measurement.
{"formula": "ScGe2", "space_group": "Cmcm", "property": "lattice thermal conductivity", "of": {"temperature_K": 600}, "method": {"name": "the phonons' Boltzmann equation with three-phonon, four-phonon and isotope scattering but none by electrons, and wave-like tunnelling between branches, on forces from r²SCAN", "program": "The DFT code, phono3py 4.13 and FourPhonon 1.3, with our own scripts for the force constants", "known_error": "In our test on six metals, against the lattice's part in published calculations that have the electrons' scattering, three came within 15% and three were about 2 to 4 times too high, and four carbides and nitrides that we checked for their high values were 4 to 9 times too high."}, "notes": ["The conductivity is a mean over directions, for the perfect lattice as it is at 0 K, whether or not that survives to this temperature.", "The force constants were fitted to the forces in 156 randomly displaced supercells, without the long-range forces of Born charges, which need a gap.", "In r²SCAN the crystal has no gap, or one of under 0.1 eV. Heat that electrons carry, which is most of a good metal's, is left out, and so is their scattering of phonons. In our test, InAs, InSb and black phosphorus, whose calculated gaps are under 0.1 eV, came within 13% of their measured conductivities. Cu, TiC and θ-TaN came within 15% of the lattice's part in published calculations that have that scattering, but W was 4 times as high. Al was about 2 to 3.5 times as high as published even without it. TiN, HfN, TaC and NbC, which were checked for their high values, were 4 to 9 times as high as published lattice parts.", "The strongest bonds set the cubic forces' share, which says little of a loosely held atom.", "The carriers' medians are weighted by the heat that each mode carries, and that of the free path needn't be the product of the other two. These medians follow whichever modes still carry the heat, so more scattering can raise them.", "The carriers' speed along a direction is only its part that way, and the figures that name no direction are of the mean.", "Branches are counted from the lowest at each wavevector.", "The phonons' mesh has 2,550 wavevectors, and a listed mode's share of the heat is that of all its equivalent wavevectors together. The modes nearest Γ also stand for the longer waves that the mesh misses, so their shares, and those of the lowest frequencies, depend on the mesh.", "Tunnelling between branches is in the conductivity, and is left out of the shares of the heat and of the medians. Tunnelling isn't calculated again for any figure in grains, with one isotope or without four-phonon scattering.", "The grains' walls are taken to scatter every phonon.", "The heat capacity and the diffusivity too are the vibrations' alone.", "The supercells' electrons are smeared by 0.2 eV, which weakens any anomaly that comes from the Fermi surface.", "Wavevectors q are in the reciprocal axes of the conventional cell."], "caution": "Some of these results are doubtful; see the notes after them.", "values": {"conductivity_W_per_m_K": 3.3, "conductivity_by_axis_W_per_m_K": {"a": 3.7, "b": 1.9, "c": 4.3}, "isotopically_pure_conductivity_W_per_m_K": 3.4, "conductivity_in_100_nm_grains_W_per_m_K": 2.5, "lattice_thermal_diffusivity_mm2_per_s": 1.5, "isochoric_heat_capacity_MJ_per_m3_K": 2.22, "heat_carriers": {"median_free_path_nm": 15, "median_speed_km_per_s": 2.8, "median_lifetime_ps": 5.2, "percent_of_heat_capacity_that_carries_half_the_heat": 1.2}, "heat_carriers_along_the_best_direction": {"median_speed_km_per_s": 2.2, "median_lifetime_ps": 4.3, "percent_of_heat_capacity_that_carries_half_the_heat": 1.0}, "heat_carriers_along_the_worst_direction": {"median_speed_km_per_s": 2.5, "median_lifetime_ps": 11, "percent_of_heat_capacity_that_carries_half_the_heat": 0.18}, "frequency_below_which_heat_is_carried_cm-1": {"50%": 66, "90%": 143}, "percent_of_heat_by_frequency_cm-1": {"0 to 20": 8, "20 to 40": 21, "40 to 60": 16, "60 to 80": 15, "80 to 100": 13, "100 to 120": 10, "120 to 140": 7, "140 to 160": 3, "160 to 180": 2, "180 to 200": 2, "over 200": 3}, "percent_of_heat_by_branch": {"1": 20, "2": 23, "3": 31, "4": 5, "5": 4, "6": 3, "7 to 18": 14}, "modes_that_carry_the_most_heat": [{"branch": 3, "at": "q = (0, 0, 1/17)", "equivalent_wavevectors": 2, "frequency_cm-1": 30, "speed_km_per_s": 5.7, "lifetime_ps": 50, "percent_of_heat": 2.9}, {"branch": 3, "at": "q = (1/15, 0, 0)", "equivalent_wavevectors": 2, "frequency_cm-1": 31, "speed_km_per_s": 5.3, "lifetime_ps": 46, "percent_of_heat": 2.6}, {"branch": 3, "at": "q = (0, 1/5, 0)", "equivalent_wavevectors": 2, "frequency_cm-1": 19, "speed_km_per_s": 4.3, "lifetime_ps": 94, "percent_of_heat": 2.5}, {"branch": 1, "at": "q = (1/15, 0, 1/17)", "equivalent_wavevectors": 4, "frequency_cm-1": 22, "speed_km_per_s": 2.9, "lifetime_ps": 82, "percent_of_heat": 2.1}, {"branch": 3, "at": "q = (0, 1/5, 1/17)", "equivalent_wavevectors": 4, "frequency_cm-1": 38, "speed_km_per_s": 5.4, "lifetime_ps": 24, "percent_of_heat": 2.0}, {"branch": 3, "at": "q = (1/15, 1/5, 0)", "equivalent_wavevectors": 4, "frequency_cm-1": 38, "speed_km_per_s": 5.1, "lifetime_ps": 18, "percent_of_heat": 1.5}, {"branch": 3, "at": "q = (1/15, 1/5, 1/17)", "equivalent_wavevectors": 8, "frequency_cm-1": 52, "speed_km_per_s": 5.7, "lifetime_ps": 7.8, "percent_of_heat": 1.4}, {"branch": 1, "at": "q = (0, 1/5, 1/17)", "equivalent_wavevectors": 4, "frequency_cm-1": 19, "speed_km_per_s": 2.8, "lifetime_ps": 56, "percent_of_heat": 1.3}], "heat_capacity_weighted_anharmonic_linewidth_percent_of_frequency": 4.0, "cubic_forces_at_classical_thermal_displacements_percent_of_harmonic": 27, "four_phonon_percent_of_heat_carrying_phonons_scattering": 14, "tunnelling_percent_of_conductivity": 6}, "structure": {"cell": {"a": 3.862, "b": 15.096, "c": 3.786}, "sites": [["Sc", "4c", 0, 0.103, 0.25], ["Ge", "4c", 0, 0.4444, 0.25], ["Ge", "4c", 0, 0.7482, 0.25]], "relaxed_in": "r²SCAN", "starting_structure": "a calculated one from the Materials Project"}, "ground_state": {"method": "r²SCAN", "program": "dft", "energy_above_hull_meV_per_atom": 21, "magnetic_order": "none"}, "notes_on_the_results": {"notes": ["The conductivity would be 22% higher without four-phonon scattering, and unchanged in the relaxation-time approximation.", "Our own correction for the longest sound waves, which phono3py's mesh samples poorly, gives 9% of the conductivity.", "At 600 K its phonons are strongly damped. Heat then also shifts their frequencies, which is left out, and can change the value by a third or more.", "A separate calculation of its harmonic spectrum, by frozen waves, found no imaginary mode at its own wavevectors.", "The remaining notes are on the crystal's structure and ground state.", "An estimate puts this formula's other structure higher. It rests on a stored DFT result in the DFT code's r²SCAN."]}, "run_times": {"this_property": ["Drawing of randomly displaced supercells: 1 s on 4 vCPUs (AMD EPYC).", "r²SCAN single point, 160 runs: from 13 s (18 atoms, 60 k-points) to 70 s (30 atoms, 112 k-points) on 16 vCPUs, summing to 96 min.", "phono3py and FourPhonon, phonon Boltzmann transport with three-phonon scattering and randomly sampled four-phonon processes, after a fit of force constants to given forces (6 atoms, 2,550 three-phonon q-points): 7.7 min on 16 vCPUs (AMD EPYC).", "Together these used 28 vCPU-hours."]}}